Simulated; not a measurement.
{"material": "amorphous SiO₂/largely crystalline HfO₂ with an oxide layer of 50% Ge and 50% La, at 3.6×10¹⁴ cations/cm²", "family": "thinner and thicker dipole layers between amorphous silica and largely crystalline hafnia", "design": {"dopant": "La", "codopant": "Ge", "share": 50, "cations": 4}, "added_cations_1e14_per_cm2": {"Ge": 1.81, "La": 1.81}, "method": "Learned potentials made this structure. NEP89 quenched the two films, and PET-MAD relaxed them, and then, with every mass set to 25 u, melted the middle of the stack at 5000 K, held it at 3200 K for 4.5 ps, cooled it to 1400 K in 9 ps and then to 100 K, and relaxed it. r²SCAN at 500 eV (PAW, Γ point, dipole correction) then relaxed it for up to 12 steps, towards 0.12 eV/Å. Atoms tagged 0 stayed where the potentials put them, and those tagged 2 moved as one body. The undoped stacks' and crystalline oxides' values were calculated beforehand in the DFT code, with the same PAW files. A threshold shift is the vacuum step of a blank, which is the same stack with a layer of HfO₂, less this stack's. The blank's layer has as many cations as this one. What HSE06 adds to the blank is taken from a blank with eight. No cell was tested for whether bonds still join the silica to the hafnia.", "check_against_measurements": "At this dose the method failed its check. With La, Al and Y, mean shifts from the blank were 0.165 V off, where predicting no shift gives 0.166, though the three came out in the measured order. From the stack with no layer, which wasn't the check's zero, they were 0.05 V off. The measured values were interpolated or scaled from other doses, and the other elements and quantities are unchecked at this one. No measured shift was compared for Ge. Measured with La alone, in other stacks: −55 mV for each 10¹⁴/cm² (Suarez-Segovia et al., IEEE Electron Device Letters), and −0.35 V from a cap of unknown dose (Sato et al., VLSI Symposium 2008).", "limits": "There is no silicon channel, gate metal or fixed charge, and the layer was put at the interface by hand. The potentials have no explicit long-range electrostatics. PET-MAD's energies favour large dipoles more than r²SCAN's do, so it probably exaggerates differences between layers. The slab's free faces can set its gap. The melt's height is fixed by an assumed volume for each oxide, which the added thickness mostly repeats.", "note": "This is one small glass. Its step scatters from glass to glass by 0.6 to 1.2 V, depending on the layer, so only the mean of many is a prediction. A state's shares are as the DFT code divides it among the atoms, and another division would give other shares.", "zero_of_the_shifts": "The blank only adds HfO₂ to HfO₂, which should shift nothing, yet its vacuum step lies 0.21 ± 0.05 V from that of the stack with no layer, for an unknown cause. So the zero of these shifts is unsure by about that much, and those from the blank were mostly more negative than the measured ones.", "threshold_shift_of_all_cells_V": {"mean": -0.225, "standard_error": 0.069, "cells": 127, "mean_from_the_stack_with_no_layer": -0.007}, "r2SCAN": {"vacuum_step_hafnia_less_silica_eV": -2.04, "slab_gap_eV": 3.968, "highest_filled_state_shares": {"O": 0.94, "Si": 0.03, "Hf": 0.0, "Ge": 0.0, "La": 0.03}, "lowest_empty_state_shares": {"O": 0.41, "Si": 0.0, "Hf": 0.59, "Ge": 0.0, "La": 0.0}, "threshold_shift_V": 1.041, "largest_force_left_eV_per_angstrom": 0.11, "dopants": {"Ge": {"effective_coordination_number": 4.28, "oxygen_bond_angstrom": 1.777, "share_of_its_oxygens_on_Si": 0.78, "share_of_its_oxygens_on_Hf": 0.11}, "La": {"effective_coordination_number": 3.64, "oxygen_bond_angstrom": 2.334, "share_of_its_oxygens_on_Si": 0.7, "share_of_its_oxygens_on_Hf": 0.6}}, "Si_O_Si_bridges": 39, "oxygens_on_one_Si": 18, "O_O_bonds": 0}, "structure_from_the_learned_potentials": {"cell_angstrom": [10.5, 10.5, 28.0], "elements": "O O Si O O O O Si Si O O Si O O O Si O O Si Si Si O O Si O O O Si O O Si Si O O O O O Si Si O O O Si Si O O Si O O Si O O O O O O O O O Si O Si Si O O O O Si Si O O Si O Hf O Hf O Hf Hf O O Hf Hf O O O O Hf O O O O O O O Hf O Hf O Hf O Hf O O Hf O O Hf O O O Hf O Hf O O O O O Hf O O O Hf O O O O Hf Hf O Hf Hf Hf O O O Hf O O O O O Hf O Ge O O Ge O O La O La O", "tags": "01110100010100111001001000001100110001001010111011101010000110101111011111221112112122221122211211111212211122222222111112111212122112122221122211111111111", "positions_angstrom": [[2.293, 9.936, 7.304], [7.821, 0.619, 10.232], [3.947, 6.766, 11.898], [2.495, 6.024, 11.713], [10.026, 10.475, 7.509], [0.076, 10.157, 12.044], [7.614, 9.796, 6.2], [3.198, 8.731, 6.71], [0.568, 2.601, 8.777], [4.159, 8.362, 11.945], [9.346, 1.275, 5.412], [1.315, 9.505, 15.425], [1.461, 1.271, 8.785], [9.196, 4.045, 5.544], [4.431, 0.133, 13.164], [5.22, 5.399, 9.401], [8.231, 10.296, 16.642], [6.15, 9.936, 8.356], [1.002, 10.329, 8.203], [8.309, 1.077, 15.5], [3.392, 6.002, 7.586], [3.493, 7.612, 7.862], [7.016, 5.094, 12.533], [0.441, 7.893, 5.909], [5.853, 1.203, 6.394], [0.282, 7.858, 7.551], [1.754, 5.787, 7.652], [6.083, 5.442, 6.851], [6.045, 4.276, 10.145], [5.262, 0.063, 10.684], [0.398, 6.431, 8.361], [9.341, 2.633, 6.333], [1.69, 1.866, 12.588], [2.706, 10.373, 11.114], [2.081, 8.043, 5.637], [0.166, 2.857, 7.235], [4.703, 9.292, 6.228], [0.873, 2.968, 11.696], [6.062, 10.117, 6.739], [10.09, 9.16, 5.328], [1.554, 5.931, 14.542], [6.029, 2.026, 8.855], [0.997, 6.678, 11.487], [9.2, 10.286, 6.104], [0.761, 9.483, 9.558], [1.187, 3.396, 10.142], [1.281, 9.623, 11.073], [9.614, 5.577, 7.766], [9.938, 2.096, 11.802], [4.165, 9.972, 11.747], [9.55, 2.382, 9.38], [6.267, 6.156, 8.294], [4.53, 6.154, 13.312], [4.55, 5.86, 6.385], [1.5, 8.18, 11.659], [10.116, 6.56, 5.397], [7.469, 5.895, 6.078], [5.995, 3.833, 6.855], [8.076, 2.392, 7.313], [6.303, 0.537, 9.563], [2.607, 8.54, 15.377], [9.087, 5.544, 6.189], [8.7, 1.933, 10.655], [3.85, 4.76, 8.555], [10.222, 6.494, 12.432], [0.901, 4.171, 12.761], [4.758, 6.426, 10.533], [1.231, 4.339, 14.37], [6.465, 2.39, 7.337], [7.677, 2.888, 11.394], [0.494, 6.427, 9.939], [6.421, 3.841, 11.657], [2.863, 7.142, 18.23], [8.352, 1.018, 18.617], [4.708, 0.638, 20.662], [8.2, 1.9, 22.241], [10.339, 8.813, 15.166], [1.024, 6.25, 18.665], [6.651, 3.254, 16.612], [6.446, 3.051, 22.67], [6.826, 1.642, 15.198], [6.519, 8.96, 17.268], [9.946, 4.486, 21.139], [3.046, 2.049, 18.642], [4.708, 5.888, 20.657], [9.953, 0.609, 22.616], [1.197, 0.643, 20.658], [4.702, 7.147, 22.239], [1.534, 0.282, 14.482], [4.684, 2.549, 16.763], [9.956, 8.301, 22.668], [8.204, 8.616, 20.855], [4.705, 8.615, 20.85], [7.1, 6.954, 14.58], [9.872, 10.025, 18.942], [4.701, 1.9, 22.241], [6.36, 4.827, 18.897], [4.545, 5.998, 18.561], [6.677, 9.942, 18.963], [10.136, 3.62, 17.223], [4.982, 10.107, 16.921], [1.198, 1.9, 22.24], [9.804, 7.332, 18.908], [1.197, 3.367, 20.849], [1.2, 7.151, 22.235], [2.986, 10.135, 19.048], [1.047, 10.045, 16.976], [2.91, 3.514, 17.184], [6.457, 0.61, 22.613], [4.7, 3.362, 20.847], [2.95, 5.858, 22.601], [9.953, 9.738, 21.142], [8.196, 5.893, 20.658], [2.949, 4.481, 21.136], [8.198, 3.366, 20.851], [1.192, 5.891, 20.655], [1.335, 4.914, 17.158], [3.044, 4.622, 19.043], [6.09, 7.308, 18.264], [9.885, 8.705, 17.343], [0.692, 7.246, 16.867], [2.95, 8.298, 22.667], [2.492, 3.514, 14.999], [4.677, 0.867, 18.454], [9.921, 4.803, 18.941], [6.451, 5.858, 22.614], [6.588, 1.966, 18.351], [6.45, 8.3, 22.672], [2.515, 6.717, 16.082], [6.456, 9.733, 21.144], [8.208, 0.642, 20.66], [1.344, 0.868, 18.538], [8.036, 6.09, 18.461], [6.449, 4.485, 21.141], [8.212, 4.712, 17.0], [9.948, 3.052, 22.668], [2.95, 0.609, 22.609], [8.202, 7.148, 22.242], [2.949, 3.05, 22.666], [1.218, 2.324, 17.031], [9.989, 2.112, 18.81], [1.203, 8.618, 20.844], [9.947, 5.859, 22.611], [2.954, 9.734, 21.142], [10.3, 4.125, 15.153], [6.122, 5.695, 13.929], [8.202, 7.653, 16.977], [6.021, 4.339, 15.073], [0.355, 0.827, 13.284], [8.666, 2.215, 16.653], [5.207, 3.152, 12.416], [9.411, 6.628, 14.443], [4.015, 5.39, 16.687], [4.347, 2.062, 14.123], [9.368, 0.971, 14.31]]}, "structure_after_r2SCAN": {"cell_angstrom": [10.5, 10.5, 28.0], "elements": "O O Si O O O O Si Si O O Si O O O Si O O Si Si Si O O Si O O O Si O O Si Si O O O O O Si Si O O O Si Si O O Si O O Si O O O O O O O O O Si O Si Si O O O O Si Si O O Si O Hf O Hf O Hf Hf O O Hf Hf O O O O Hf O O O O O O O Hf O Hf O Hf O Hf O O Hf O O Hf O O O Hf O Hf O O O O O Hf O O O Hf O O O O Hf Hf O Hf Hf Hf O O O Hf O O O O O Hf O Ge O O Ge O O La O La O", "tags": "01110100010100111001001000001100110001001010111011101010000110101111011111221112112122221122211211111212211122222222111112111212122112122221122211111111111", "positions_angstrom": [[2.293, 9.936, 7.304], [7.842, 0.663, 10.238], [3.926, 6.831, 11.825], [2.463, 6.168, 11.596], [10.026, 10.475, 7.509], [0.049, 10.395, 11.856], [7.614, 9.796, 6.2], [3.198, 8.731, 6.71], [0.568, 2.601, 8.777], [4.166, 8.41, 11.809], [9.346, 1.275, 5.412], [1.317, 9.712, 15.212], [1.461, 1.271, 8.785], [9.196, 4.045, 5.544], [4.444, 0.156, 13.13], [5.24, 5.376, 9.383], [8.249, 10.519, 16.444], [6.15, 9.936, 8.356], [1.002, 10.329, 8.203], [8.309, 1.296, 15.309], [3.392, 6.002, 7.586], [3.493, 7.612, 7.862], [6.961, 5.206, 12.423], [0.441, 7.893, 5.909], [5.853, 1.203, 6.394], [0.282, 7.858, 7.551], [1.754, 5.787, 7.652], [6.083, 5.442, 6.851], [6.138, 4.259, 10.052], [5.28, 0.11, 10.67], [0.398, 6.431, 8.361], [9.341, 2.633, 6.333], [1.778, 2.019, 12.403], [2.705, 10.402, 11.091], [2.081, 8.043, 5.637], [0.166, 2.857, 7.235], [4.703, 9.292, 6.228], [0.95, 3.138, 11.57], [6.062, 10.117, 6.739], [10.09, 9.16, 5.328], [1.549, 6.142, 14.366], [6.029, 2.026, 8.855], [0.937, 6.774, 11.478], [9.2, 10.286, 6.104], [0.817, 9.435, 9.529], [1.219, 3.51, 10.01], [1.272, 9.679, 11.047], [9.614, 5.577, 7.766], [9.977, 2.321, 11.798], [4.17, 10.019, 11.704], [9.554, 2.41, 9.398], [6.267, 6.156, 8.294], [4.446, 6.286, 13.294], [4.55, 5.86, 6.385], [1.355, 8.292, 11.801], [10.116, 6.56, 5.397], [7.469, 5.895, 6.078], [5.995, 3.833, 6.855], [8.076, 2.392, 7.313], [6.329, 0.551, 9.554], [2.619, 8.763, 15.151], [9.087, 5.544, 6.189], [8.696, 1.993, 10.676], [3.85, 4.76, 8.555], [10.134, 6.508, 12.372], [1.009, 4.35, 12.602], [4.801, 6.361, 10.554], [1.268, 4.546, 14.205], [6.465, 2.39, 7.337], [7.649, 2.878, 11.477], [0.463, 6.509, 9.933], [6.412, 3.896, 11.602], [2.91, 7.376, 18.005], [8.39, 1.244, 18.397], [4.746, 0.891, 20.435], [8.238, 2.153, 22.014], [10.342, 9.028, 14.976], [1.07, 6.482, 18.436], [6.682, 3.466, 16.453], [6.484, 3.304, 22.443], [6.824, 1.85, 15.032], [6.548, 9.198, 17.029], [9.984, 4.738, 20.912], [3.064, 2.286, 18.464], [4.745, 6.14, 20.43], [9.991, 0.862, 22.388], [1.235, 0.896, 20.431], [4.74, 7.4, 22.011], [1.531, 0.511, 14.299], [4.71, 2.729, 16.613], [9.994, 8.553, 22.441], [8.241, 8.869, 20.628], [4.743, 8.867, 20.623], [7.023, 7.125, 14.448], [9.912, 10.266, 18.734], [4.739, 2.153, 22.014], [6.403, 5.058, 18.668], [4.585, 6.25, 18.332], [6.713, 10.163, 18.735], [10.176, 3.837, 17.024], [5.013, 10.342, 16.701], [1.236, 2.153, 22.013], [9.85, 7.574, 18.704], [1.235, 3.62, 20.622], [1.237, 7.404, 22.008], [3.022, 10.368, 18.819], [1.08, 10.259, 16.766], [2.949, 3.741, 16.997], [6.495, 0.862, 22.386], [4.738, 3.614, 20.619], [2.987, 6.111, 22.373], [9.991, 9.99, 20.915], [8.234, 6.146, 20.431], [2.986, 4.734, 20.909], [8.235, 3.619, 20.624], [1.23, 6.144, 20.428], [1.372, 5.139, 16.944], [3.081, 4.87, 18.827], [6.131, 7.542, 18.036], [9.928, 8.93, 17.151], [0.734, 7.47, 16.654], [2.988, 8.551, 22.439], [2.526, 3.733, 14.841], [4.705, 1.112, 18.224], [9.959, 5.048, 18.725], [6.489, 6.111, 22.387], [6.625, 2.203, 18.194], [6.488, 8.552, 22.445], [2.56, 6.938, 15.848], [6.494, 9.986, 20.917], [8.246, 0.895, 20.433], [1.378, 1.093, 18.318], [8.072, 6.33, 18.232], [6.487, 4.738, 20.914], [8.266, 4.953, 16.776], [9.986, 3.304, 22.441], [2.988, 0.861, 22.382], [8.24, 7.4, 22.015], [2.987, 3.302, 22.439], [1.257, 2.545, 16.835], [10.012, 2.355, 18.605], [1.24, 8.87, 20.617], [9.985, 6.112, 22.383], [2.991, 9.986, 20.914], [10.336, 4.297, 14.963], [6.076, 5.842, 13.803], [8.246, 7.877, 16.763], [6.013, 4.504, 14.943], [0.356, 1.06, 13.098], [8.688, 2.439, 16.452], [5.132, 3.285, 12.316], [9.346, 6.795, 14.37], [4.064, 5.613, 16.48], [4.298, 2.14, 13.997], [9.372, 1.159, 14.141]]}, "run_times": ["melt and quench of 2 cells with the learned potential PET-MAD, 64 runs (155 atoms): 2,180 to 5,433 s each on 4 vCPUs (AMD EPYC, Intel Xeon).", "r²SCAN relaxation, 128 runs (155 atoms): 104 to 811 s each on 16 vCPUs (AMD EPYC, Intel Xeon).", "HSE06 single point, 4 runs (155 atoms): 494 to 588 s each on 16 vCPUs (AMD EPYC)."]}